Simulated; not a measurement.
{"material": "amorphous Si₆₈Ca₃₂ oxynitride with 18% N", "nominal_atomic_percent": {"Ca": 12.59, "N": 10.92, "O": 49.73, "Si": 26.76}, "how_its_cells_were_made": "The learned potential PET-MAD-S 1.6 cooled 6 melts of about 100 atoms (starting temperature 3700 to 4100 K) at 82 to 91 K/ps, with its pressure corrected to DFT's, to 45% of their starting temperature, and then to 300 K in a few ps. VASP, in r²SCAN+rVV10 without spin, then relaxed each glass's atoms and volume at 0 K. Springs kept the hot anions from pairing. So fast a quench leaves more disorder than a real glass has, and the composition may really crystallise or unmix.", "cell": "Number 1 of 6. One cell's values scatter about the glass's.", "atoms_in_the_cell": {"Ca": 12, "N": 10, "O": 49, "Si": 26}, "structure": {"method": "A learned potential's quench, last relaxed in r²SCAN+rVV10 by our DFT code.", "cubic_cell_side_angstrom": 10.937, "positions_angstrom": {"Ca": [[7.61, 10.4, 7.77], [0.02, 1.45, 8.4], [8.05, 8.45, 4.86], [1.69, 7.35, 0.81], [3.13, 4.6, 2.44], [10.92, 2.46, 4.01], [8.36, 7.36, 1.42], [3.3, 10.83, 0.1], [4.96, 2.1, 8.17], [2.2, 5.21, 8.92], [7.59, 4.24, 2.95], [5.67, 2.49, 0.47]], "N": [[7.11, 5.73, 5.06], [0.72, 4.75, 4.35], [10.35, 2.88, 1.55], [1.62, 0.91, 4.38], [8.21, 5.74, 10.54], [6.77, 3.5, 9.32], [3.24, 7.22, 2.67], [2.28, 6.91, 5.37], [2.85, 7.4, 8.21], [4.91, 6.92, 6.42]], "O": [[7.05, 6.01, 7.91], [3.42, 9.18, 6.24], [2.08, 9.25, 3.92], [10.29, 2.26, 6.19], [5.05, 9.48, 2.35], [7.59, 10.65, 5.5], [5.52, 7.16, 1.22], [7.16, 8.39, 6.95], [1.92, 3.33, 0.45], [3.65, 10.13, 8.63], [0.14, 10.32, 2.6], [7.7, 2.6, 1.39], [9.81, 10.42, 7.72], [9.17, 0.75, 3.58], [4.3, 0.21, 4.25], [4.5, 0.98, 1.68], [10.92, 4.79, 10.36], [9.22, 6.66, 6.32], [3.29, 8.63, 10.68], [4.53, 5.08, 4.43], [8.63, 9.2, 2.71], [5.2, 3.5, 6.55], [1.45, 0.92, 10.24], [7.86, 2.39, 4.99], [3.49, 0.9, 6.53], [0.62, 7.24, 3.23], [9.35, 5.73, 2.9], [0.23, 8.21, 7.02], [10.76, 9.92, 5.19], [6.6, 0.67, 3.23], [10.08, 6.66, 8.81], [1.76, 3.03, 8.73], [5.38, 8.18, 8.86], [10.34, 7.19, 0.39], [3.57, 2.74, 4.52], [3.27, 5.76, 0.21], [0.63, 5.59, 7.04], [5.7, 7.48, 3.82], [9.17, 0.37, 1.03], [6.67, 0.9, 9.41], [0.87, 5.17, 1.8], [5.55, 5.71, 9.95], [5.26, 4.57, 1.48], [9.1, 2.07, 10.06], [8.18, 1.81, 7.63], [3.83, 2.05, 10.1], [8.61, 4.2, 6.84], [1.37, 10.58, 7.29], [2.73, 4.46, 6.31]], "Si": [[0.94, 10.38, 4.04], [9.83, 6.07, 10.29], [4.87, 5.81, 0.47], [0.0, 5.71, 3.15], [7.03, 5.13, 9.54], [6.06, 7.44, 7.58], [7.73, 0.82, 4.38], [9.1, 2.02, 0.83], [10.51, 6.8, 7.3], [5.55, 6.29, 4.95], [0.42, 3.94, 0.78], [2.11, 7.65, 3.84], [3.17, 1.18, 4.87], [2.23, 2.32, 10.09], [4.77, 7.88, 2.5], [8.77, 2.66, 6.38], [7.95, 5.6, 6.46], [4.08, 3.92, 5.55], [5.11, 0.1, 2.86], [1.53, 5.37, 5.66], [7.69, 2.14, 9.2], [3.3, 7.56, 6.6], [2.98, 10.41, 7.17], [3.74, 8.46, 9.15], [0.0, 9.79, 6.81], [9.47, 10.54, 2.42]]}}, "density": {"method": "The volume that VASP's r²SCAN+rVV10 gave after the learned potential's quench.", "known_error": "It was 4% from the measured density (root mean square) in 45 oxide glasses and dense films.", "g_per_cm3": 2.71}, "thermal_conductivity": {"method": "Calculated by the harmonic theory of Allen and Feldman, in r²SCAN+rVV10 without spin, by our plane-wave PAW DFT code. That relaxed the cell's atoms again at its volume, to 0.003 eV/Å, and found its force constants by perturbation theory, at 500 eV and Γ. They were interpolated to 4×4×4 wavevectors, with the long-ranged forces of the Born charges. A mode's diffusivity sums its couplings to the others by the heat flux, and we gave that sum's delta function a Gaussian's standard deviation of 1.4 meV, which is four spacings of the lower half of the modes. The modes have Bose–Einstein statistics, and the structure is frozen at every temperature. Anharmonicity, the long free paths of sound waves, any electrons' heat and a film's interfaces are left out.", "known_error": "It usually reads low, and it failed its check on films. For about 55 bulk oxide glasses at room temperature, it gave a median 0.8 of the measured value, and 0.65 to 1.1 for eight in ten. About a quarter of those were measured as diffusivities, which we multiplied by our own heat capacities. For 19 oxide and nitride films the median was 0.8 too, but that range was 0.5 to 1.6, and it predicted the changes between one laboratory's films no better than assuming none. In–Zn and In–Ga–Zn oxides read 0.45 to 0.75, and no oxide of Hf or Zr could be checked. Other temperatures are nearly unchecked, and the cold values can be much lower still, as Si₃N₄'s was at 100 K.", "at_300_k_w_per_m_k": 0.881, "along_x_y_and_z_at_300_k_w_per_m_k": [0.848, 0.962, 0.832], "by_temperature_w_per_m_k": {"100 K": 0.435, "150 K": 0.612, "200 K": 0.733, "250 K": 0.818, "300 K": 0.881, "400 K": 0.964, "500 K": 1.02, "600 K": 1.05}}, "dielectric_response": {"method": "Perturbation theory in r²SCAN+rVV10 by our DFT code, on a shifted 2×2×2 mesh, with the ions' part from the harmonic modes at Γ. One soft mode can dominate that part in a cell.", "known_error": "These weren't themselves checked against measurements. In 356 oxide cells both constants were a median 2% above those of a method in VASP, whose static constant erred by about 25% against measured oxides. That one was 1.6 to 1.8 times too high for five of nine films with much La or Zr, and only 0.4 to 0.6 of the four highest measured constants, those of Nb₂O₅, SrTa₂O₆, LaLuO₃ and a bismuth borate.", "electronic_dielectric_constant": 2.74, "static_dielectric_constant": 8.31, "mean_born_charges_e": {"Ca": 2.37, "N": -2.1, "O": -1.8, "Si": 3.1}}, "run_times": ["r²SCAN+rVV10 relaxation, perturbation theory with a field and Allen–Feldman sums in our DFT code (97 atoms): 430 s on 16 vCPUs (AMD EPYC)."]}